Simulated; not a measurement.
{"formula": "Sr2Au3GaSn4", "space_group": "P-4m2", "property": "optical response and colour of a metal", "method": {"name": "r²SCAN", "program": "dft", "known_error": "In our tests on 21 metals, its reflectance near 633 nm missed the measured one by 4 percentage points in the median, but by 19 to 28 in copper, TiN and AuAl₂, and in an earlier test by 38 in VN."}, "notes": ["The spectrum is that of independent particles, without local fields or spin–orbit coupling. The free electrons' damping isn't calculated, but taken as 0.1 eV. The transitions between bands are smeared by 0.1 eV, and their lifetimes, which would smooth peaks and dips, are left out.", "A reflectance is a flat surface's at normal incidence, and the colour is that of its mirror reflection in daylight. They and ε are means over polarisations. The film is free-standing and has that mean ε, and the sunlight is AM1.5G. The sphere is far smaller than the wavelength, and a value for a range is a mean over photon energy. The dip is the lowest clear local minimum from 390 to 750 nm, and its place is only rough.", "r²SCAN puts the filled d bands of Au too high, so any transitions from them begin too low, in a true metal by some tenths of an eV.", "The lowest plasmon is taken as the first energy at which ε₁ rises through zero with an ε₂ under 2, or under 5 if that zero is sharp. The strongest peak of energy loss can lie far higher. Over 8 eV ε₁ often grazes zero, so the plasmon can be many eV wide, and another zero could have counted. Its energy hasn't been tested against measurement.", "The remaining notes are on the crystal's structure and ground state.", "r²SCAN puts grey tin, the reference for Sn, about 0.1 eV per atom too far below white tin, the metal (against the real difference in Mehl et al., arXiv:2010.07168). So a metal's formation energy can be about 0.1 eV too high for each Sn atom, as our fit to measured intermetallics also finds, with a wide scatter. That changes its energy above the hull only where elemental Sn is a competing phase."], "structure": {"cell": {"a": 4.64, "c": 11.667}, "sites": [["Sr", "2g", 0, 0.5, 0.2453], ["Au", "1a", 0, 0, 0], ["Au", "2g", 0, 0.5, 0.6392], ["Ga", "1b", 0.5, 0.5, 0], ["Sn", "1c", 0.5, 0.5, 0.5], ["Sn", "1d", 0, 0, 0.5], ["Sn", "2g", 0, 0.5, 0.8684]], "relaxed_in": "r²SCAN", "starting_structure": "a calculated one from the Alexandria database"}, "values": {"unscreened_plasma_energy_of_free_electrons_eV": 4.48, "least_unscreened_plasma_energy_over_polarisations_eV": 2.94, "polarisation_of_plasmon_and_onset": "across c", "lowest_plasmon_eV": 12.01, "interband_onset_eV": null, "reflectance_percent": {"450 nm": 50, "550 nm": 53, "633 nm": 56, "650 nm": 57}, "permittivity_at_633_nm": {"ε1": -0.95, "ε2": 18}, "dip_in_reflectance": {"wavelength_nm": 460, "reflectance_percent": 50}, "interband_ε2": {"0.5 eV": 69, "0.75 eV": 31, "1 eV": 20, "1.25 eV": 18, "1.5 eV": 19, "2 eV": 17, "3 eV": 15, "5 eV": 5.2}, "plasmonic_quality_−ε1/ε2_at_633_nm": 0.05, "colour_CIELAB": {"L*": 78, "a*": 2, "b*": 3, "C*": 3}, "sunlight_absorbed_by_an_opaque_piece_percent": 40, "daylight_through_a_10_nm_film_percent": 27, "width_of_hyperbolic_range_eV": 0.0, "absorption_of_a_small_sphere_in_water_um2_per_um3": {"400 to 700 nm": 16, "700 to 1350 nm": 6.1}, "mean_interband_ε2_from_800_to_2500_nm": 27}, "ground_state": {"method": "r²SCAN", "program": "dft", "energy_above_hull_meV_per_atom": 7, "magnetic_order": "none"}, "notes_on_the_results": {"notes": ["The free electrons' plasma energy is 4.48 eV (5.1 across c and 2.9 along c). The plasmon is given for light polarised across c, where the crystal conducts best. With the transitions between bands, the lowest plasmon lies at 12.01 eV, where that polarisation's ε₁ rises through zero and ε₂, with the free electrons' part, is 0.67.", "For light polarised across c, the ε₂ of the transitions between bands is already over 1 at 0.3 eV, the lowest energy that is looked at, so no onset is given. A clear window, in which it stays under 1 just above the plasmon, is looked for only where the plasmon lies under 5 eV.", "At 633 nm, by axis, ε is −6.1 + 15i across c and 9.4 + 23i along c. Depending on the polarisation, it reflects 59% across c and 51% along c, a contrast of 7 points by the unrounded values.", "The absorption of a small sphere of it in water has no strong, clear peak between 0.5 and 5 eV, but rises to 105 μm² per μm³ by 5 eV. The sphere's plasmon needs ε₁ near −3.5 and a small ε₂.", "From 1.25 eV to 2.66 eV, ε₁ is negative for one polarisation and positive for another. But to count as hyperbolic it has to be larger in size than ε₂ in both, and no such range is 0.05 eV wide. Within that stretch it comes nearest at 1.68 eV, where ε is −11 + 19i across c and 14 + 16i along c."]}, "run_times": {"this_property": ["r²SCAN single point with independent-particle optics (10 atoms, 256 k-points, 128-point k-mesh for the optics, 154 bands, k·p interpolation between the k-points): 2.6 min on 4 vCPUs (AMD EPYC)."]}}